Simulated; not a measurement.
{"material": "amorphous SiO₂/largely crystalline HfO₂ with an oxide layer of Te, at 10.9×10¹⁴ cations/cm²", "family": "thinner and thicker dipole layers between amorphous silica and largely crystalline hafnia", "design": {"dopant": "Te", "codopant": null, "share": 50, "cations": 12}, "added_cations_1e14_per_cm2": {"Te": 10.88}, "method": "Learned potentials made this structure. NEP89 quenched the two films, and PET-MAD relaxed them, and then, with every mass set to 25 u, melted the middle of the stack at 5000 K, held it at 3200 K for 4.5 ps, cooled it to 1400 K in 9 ps and then to 100 K, and relaxed it. r²SCAN at 500 eV (PAW, Γ point, dipole correction) then relaxed it for up to 12 steps, towards 0.12 eV/Å. Atoms tagged 0 stayed where the potentials put them, and those tagged 2 moved as one body. The undoped stacks' and crystalline oxides' values were calculated beforehand in the DFT code, with the same PAW files. A threshold shift is the vacuum step of a blank, which is the same stack with a layer of HfO₂, less this stack's. The blank's layer has as many cations as this one. What HSE06 adds to the blank is taken from a blank with eight. No cell was tested for whether bonds still join the silica to the hafnia.", "check_against_measurements": "At this dose the method failed its check. With La, Al and Y, mean shifts from the blank were 0.37 V off, where predicting no shift gives 0.29, though the three came out in the measured order. From the stack with no layer, which wasn't the check's zero, they were 0.20 V off. The measured values were interpolated or scaled from other doses, and the other elements and quantities are unchecked at this one. No measured shift was compared for Te.", "limits": "There is no silicon channel, gate metal or fixed charge, and the layer was put at the interface by hand. The potentials have no explicit long-range electrostatics. PET-MAD's energies favour large dipoles more than r²SCAN's do, so it probably exaggerates differences between layers. The slab's free faces can set its gap. The melt's height is fixed by an assumed volume for each oxide, which the added thickness mostly repeats.", "note": "This is one small glass. Its step scatters from glass to glass by 0.6 to 1.2 V, depending on the layer, so only the mean of many is a prediction. A state's shares are as the DFT code divides it among the atoms, and another division would give other shares.", "zero_of_the_shifts": "The blank only adds HfO₂ to HfO₂, which should shift nothing, yet its vacuum step lies 0.41 ± 0.05 V from that of the stack with no layer, for an unknown cause. So the zero of these shifts is unsure by about that much, and those from the blank were mostly more negative than the measured ones.", "threshold_shift_of_all_cells_V": {"mean": -0.941, "standard_error": 0.08, "cells": 128, "mean_from_the_stack_with_no_layer": -0.531}, "r2SCAN": {"vacuum_step_hafnia_less_silica_eV": -1.617, "slab_gap_eV": 3.586, "highest_filled_state_shares": {"Si": 0.0, "O": 0.73, "Hf": 0.01, "Te": 0.25}, "lowest_empty_state_shares": {"Si": 0.0, "O": 0.46, "Hf": 0.09, "Te": 0.44}, "threshold_shift_V": -0.041, "largest_force_left_eV_per_angstrom": 0.057, "dopants": {"Te": {"effective_coordination_number": 3.2, "oxygen_bond_angstrom": 1.917, "share_of_its_oxygens_on_Si": 0.22, "share_of_its_oxygens_on_Hf": 0.67}}, "Si_O_Si_bridges": 43, "oxygens_on_one_Si": 10, "O_O_bonds": 0}, "structure_from_the_learned_potentials": {"cell_angstrom": [10.5, 10.5, 32.0], "elements": "Si O Si Si Si O O O O Si O O Si O O O O O Si O O Si O O Si Si O Si O Si O O O O Si O O Si O Si O O O Si Si O Si Si Si O Si O O O Si O O O O O O O O Si O O O O O Si O O Hf O Hf O O O O O O Hf O O O Hf Hf O Hf O O Hf Hf Hf O O Hf O Hf O O Hf Hf Hf O Hf O O O Hf O O Hf Hf Hf O O O O O O Hf O O Hf O O O O O O O O O O Hf O O Hf Hf O O O O O Te O O O O Te Te O O O Te O O Te O O O Te Te Te O O Te O O O O O O Te O O O Te Te", "tags": "000010011100010000011100110110011101101110000110110000111001101111001000221212122212212122222111211121122122221122122121122111222221111112111111111111111111111111111111111111111111", "positions_angstrom": [[8.664, 9.329, 6.373], [10.185, 8.838, 6.312], [7.684, 6.596, 6.226], [7.259, 2.282, 8.652], [9.037, 7.711, 11.394], [2.057, 10.131, 6.294], [5.978, 1.662, 7.858], [2.764, 5.973, 11.835], [4.694, 7.76, 12.021], [2.796, 2.359, 9.254], [9.453, 3.037, 5.379], [3.985, 9.291, 7.769], [4.941, 5.082, 6.399], [10.151, 2.623, 10.256], [10.035, 4.465, 7.628], [1.264, 8.725, 8.357], [8.048, 9.364, 7.893], [1.68, 3.224, 8.425], [7.469, 8.053, 8.692], [3.84, 10.405, 12.34], [3.579, 7.371, 9.713], [2.48, 0.412, 11.607], [6.226, 5.941, 5.883], [8.746, 0.332, 5.762], [5.23, 4.412, 9.36], [4.033, 6.596, 11.078], [8.416, 2.32, 7.536], [9.368, 1.219, 10.408], [4.112, 3.261, 9.491], [5.539, 1.998, 6.312], [4.389, 0.881, 6.042], [10.19, 6.121, 16.47], [10.42, 8.236, 10.725], [7.841, 1.367, 9.847], [3.386, 0.126, 7.083], [2.489, 1.784, 10.751], [0.408, 5.156, 9.991], [2.026, 5.938, 6.246], [5.532, 2.75, 14.666], [4.961, 9.362, 11.773], [6.716, 3.705, 9.285], [6.88, 1.986, 5.389], [7.811, 8.13, 5.624], [4.512, 8.522, 9.07], [0.859, 4.606, 8.542], [9.219, 0.834, 11.98], [8.802, 1.326, 13.466], [1.22, 8.806, 6.736], [2.139, 5.067, 13.028], [5.1, 5.429, 10.633], [9.922, 4.499, 5.999], [8.8, 5.603, 5.604], [1.813, 5.718, 7.847], [5.887, 7.891, 8.551], [7.367, 9.222, 13.582], [6.549, 8.512, 14.765], [6.342, 9.783, 12.441], [4.932, 5.23, 8.002], [3.539, 5.602, 5.781], [2.01, 9.724, 10.627], [7.935, 2.69, 13.316], [0.9, 5.006, 5.483], [4.937, 9.624, 10.181], [0.698, 9.292, 9.782], [7.903, 7.977, 10.241], [8.549, 8.437, 12.77], [4.967, 3.49, 6.088], [1.839, 7.519, 5.993], [1.429, 0.608, 12.828], [8.409, 1.913, 5.965], [7.998, 6.759, 7.84], [3.024, 1.074, 8.327], [6.217, 5.316, 25.095], [7.329, 3.567, 24.805], [5.022, 0.041, 22.423], [10.05, 0.064, 24.607], [4.935, 9.434, 17.271], [7.659, 1.818, 26.619], [6.049, 5.325, 23.074], [4.85, 1.814, 26.571], [10.049, 3.56, 24.603], [3.553, 0.064, 26.194], [0.888, 7.716, 18.294], [2.08, 0.063, 24.802], [7.33, 0.069, 24.805], [7.277, 5.525, 20.159], [0.965, 1.814, 25.084], [3.248, 9.737, 15.344], [0.967, 8.814, 25.087], [2.408, 8.815, 26.617], [2.408, 1.816, 26.61], [8.805, 3.564, 26.192], [0.967, 5.313, 25.085], [5.148, 3.704, 22.261], [5.812, 1.868, 22.863], [8.651, 0.97, 21.791], [6.218, 8.818, 25.093], [4.452, 1.468, 16.544], [2.252, 8.719, 21.029], [5.924, 8.837, 22.984], [4.801, 0.067, 24.611], [2.767, 8.742, 17.334], [4.073, 4.758, 19.323], [8.804, 0.066, 26.194], [7.661, 5.315, 26.621], [1.318, 3.665, 22.315], [10.102, 1.815, 26.563], [4.851, 5.315, 26.57], [2.079, 7.064, 24.803], [6.214, 1.817, 25.094], [5.163, 5.445, 20.872], [6.963, 3.637, 21.032], [3.553, 7.063, 26.195], [3.551, 3.564, 26.194], [10.234, 0.094, 22.421], [10.048, 7.063, 24.603], [4.851, 8.814, 26.567], [0.729, 8.783, 22.879], [2.408, 5.314, 26.616], [0.739, 7.035, 20.836], [8.855, 1.983, 19.209], [8.807, 7.064, 26.195], [7.661, 8.82, 26.62], [6.466, 7.522, 20.774], [5.181, 7.038, 22.406], [0.713, 5.402, 23.012], [4.8, 7.064, 24.61], [10.103, 5.312, 26.56], [4.8, 3.564, 24.611], [2.08, 3.566, 24.798], [10.103, 8.809, 26.563], [3.766, 7.024, 16.815], [0.651, 10.238, 20.531], [3.227, 10.286, 21.795], [0.842, 1.746, 22.868], [7.344, 1.764, 20.522], [1.98, 0.158, 17.791], [7.329, 7.068, 24.81], [3.723, 3.413, 15.572], [10.001, 6.979, 22.469], [10.102, 1.7, 14.391], [6.071, 0.179, 20.748], [2.404, 5.72, 19.194], [10.287, 3.419, 17.266], [1.095, 8.617, 15.964], [1.215, 0.603, 14.717], [8.676, 5.88, 21.535], [3.967, 3.384, 17.812], [7.908, 4.3, 15.659], [0.753, 4.101, 20.499], [6.787, 4.046, 14.19], [10.102, 8.071, 16.936], [6.326, 1.881, 18.613], [3.373, 7.416, 21.98], [5.182, 5.059, 15.671], [0.547, 5.735, 19.4], [0.984, 4.061, 12.353], [9.789, 10.049, 18.015], [4.473, 1.636, 18.582], [8.404, 7.242, 19.17], [8.917, 8.697, 21.735], [5.625, 5.724, 18.416], [5.579, 6.608, 16.675], [7.807, 8.747, 20.161], [0.49, 0.749, 18.818], [8.119, 4.556, 18.608], [8.06, 0.089, 14.202], [8.461, 3.037, 17.533], [10.213, 0.082, 9.61], [2.229, 2.088, 15.086], [3.097, 8.686, 19.302], [2.132, 4.542, 16.343], [3.264, 4.193, 13.754], [4.416, 2.954, 20.261], [0.472, 4.686, 15.497], [9.239, 6.173, 11.818], [1.29, 5.932, 14.124], [3.194, 3.998, 22.27], [5.037, 10.313, 15.599], [9.868, 4.313, 11.356]]}, "structure_after_r2SCAN": {"cell_angstrom": [10.5, 10.5, 32.0], "elements": "Si O Si Si Si O O O O Si O O Si O O O O O Si O O Si O O Si Si O Si O Si O O O O Si O O Si O Si O O O Si Si O Si Si Si O Si O O O Si O O O O O O O O Si O O O O O Si O O Hf O Hf O O O O O O Hf O O O Hf Hf O Hf O O Hf Hf Hf O O Hf O Hf O O Hf Hf Hf O Hf O O O Hf O O Hf Hf Hf O O O O O O Hf O O Hf O O O O O O O O O O Hf O O Hf Hf O O O O O Te O O O O Te Te O O O Te O O Te O O O Te Te Te O O Te O O O O O O Te O O O Te Te", "tags": "000010011100010000011100110110011101101110000110110000111001101111001000221212122212212122222111211121122122221122122121122111222221111112111111111111111111111111111111111111111111", "positions_angstrom": [[8.664, 9.329, 6.373], [10.185, 8.838, 6.312], [7.684, 6.596, 6.226], [7.259, 2.282, 8.652], [9.037, 7.69, 11.376], [2.057, 10.131, 6.294], [5.978, 1.662, 7.858], [2.815, 6.051, 11.846], [4.78, 7.797, 11.993], [2.798, 2.361, 9.252], [9.453, 3.037, 5.379], [3.985, 9.291, 7.769], [4.941, 5.082, 6.399], [10.127, 2.649, 10.239], [10.035, 4.465, 7.628], [1.264, 8.725, 8.357], [8.048, 9.364, 7.893], [1.68, 3.224, 8.425], [7.469, 8.053, 8.692], [3.88, 10.432, 12.313], [3.588, 7.378, 9.718], [2.501, 0.394, 11.584], [6.226, 5.941, 5.883], [8.746, 0.332, 5.762], [5.234, 4.413, 9.357], [4.089, 6.628, 11.075], [8.416, 2.32, 7.536], [9.372, 1.225, 10.395], [4.109, 3.268, 9.502], [5.539, 1.998, 6.312], [4.389, 0.881, 6.042], [10.278, 6.174, 16.427], [10.416, 8.246, 10.725], [7.844, 1.36, 9.841], [3.386, 0.126, 7.083], [2.483, 1.775, 10.745], [0.43, 5.141, 10.004], [2.026, 5.938, 6.246], [5.631, 2.79, 14.718], [5.011, 9.405, 11.743], [6.716, 3.703, 9.283], [6.88, 1.986, 5.389], [7.811, 8.13, 5.624], [4.512, 8.522, 9.07], [0.859, 4.606, 8.542], [9.248, 0.833, 11.965], [8.852, 1.315, 13.457], [1.22, 8.806, 6.736], [2.237, 5.098, 13.012], [5.127, 5.44, 10.629], [9.922, 4.499, 5.999], [8.8, 5.603, 5.604], [1.813, 5.718, 7.847], [5.887, 7.891, 8.551], [7.384, 9.242, 13.544], [6.501, 8.58, 14.713], [6.398, 9.85, 12.393], [4.932, 5.23, 8.002], [3.539, 5.602, 5.781], [2.036, 9.703, 10.609], [7.959, 2.66, 13.329], [0.9, 5.006, 5.483], [4.952, 9.648, 10.153], [0.707, 9.294, 9.781], [7.898, 7.979, 10.24], [8.537, 8.384, 12.769], [4.967, 3.49, 6.088], [1.839, 7.519, 5.993], [1.434, 0.519, 12.802], [8.409, 1.913, 5.965], [7.998, 6.759, 7.84], [3.024, 1.074, 8.327], [6.198, 5.491, 25.025], [7.31, 3.741, 24.735], [5.023, 0.2, 22.352], [10.031, 0.239, 24.537], [4.981, 9.498, 17.236], [7.64, 1.992, 26.549], [6.031, 5.496, 23.004], [4.831, 1.989, 26.501], [10.03, 3.734, 24.533], [3.534, 0.238, 26.124], [0.876, 7.8, 18.243], [2.062, 0.238, 24.732], [7.311, 0.243, 24.736], [7.283, 5.658, 20.088], [0.946, 1.988, 25.014], [3.341, 9.784, 15.282], [0.948, 8.988, 25.017], [2.389, 8.989, 26.547], [2.389, 1.991, 26.54], [8.786, 3.738, 26.122], [0.948, 5.487, 25.015], [5.144, 3.862, 22.2], [5.805, 2.03, 22.806], [8.668, 1.127, 21.716], [6.199, 8.993, 25.023], [4.42, 1.513, 16.527], [2.255, 8.843, 20.965], [5.913, 9.0, 22.916], [4.782, 0.241, 24.541], [2.82, 8.805, 17.288], [4.086, 4.894, 19.254], [8.785, 0.241, 26.124], [7.642, 5.49, 26.551], [1.304, 3.825, 22.276], [10.083, 1.989, 26.494], [4.832, 5.49, 26.5], [2.06, 7.238, 24.733], [6.195, 1.992, 25.024], [5.162, 5.599, 20.798], [6.97, 3.788, 20.983], [3.534, 7.238, 26.125], [3.532, 3.738, 26.124], [10.248, 0.256, 22.344], [10.029, 7.237, 24.533], [4.832, 8.988, 26.497], [0.734, 8.939, 22.804], [2.389, 5.488, 26.546], [0.738, 7.163, 20.769], [8.857, 2.101, 19.133], [8.788, 7.239, 26.125], [7.642, 8.995, 26.551], [6.477, 7.683, 20.699], [5.176, 7.203, 22.328], [0.716, 5.576, 22.953], [4.781, 7.239, 24.54], [10.084, 5.487, 26.49], [4.781, 3.739, 24.542], [2.061, 3.74, 24.729], [10.084, 8.984, 26.493], [3.812, 7.074, 16.808], [0.657, 10.369, 20.445], [3.242, 10.418, 21.695], [0.839, 1.902, 22.807], [7.358, 1.917, 20.463], [2.015, 0.209, 17.754], [7.31, 7.242, 24.74], [3.789, 3.454, 15.528], [9.996, 7.138, 22.399], [10.163, 1.705, 14.359], [6.088, 0.333, 20.694], [2.374, 5.77, 19.11], [10.281, 3.506, 17.225], [1.172, 8.625, 15.902], [1.294, 0.656, 14.676], [8.688, 6.034, 21.456], [4.034, 3.5, 17.758], [7.981, 4.417, 15.54], [0.701, 4.238, 20.473], [6.847, 4.062, 14.116], [10.157, 8.114, 16.835], [6.34, 1.98, 18.544], [3.356, 7.535, 21.927], [5.23, 5.14, 15.621], [0.531, 5.852, 19.359], [1.144, 4.054, 12.313], [9.831, 10.144, 17.9], [4.499, 1.766, 18.545], [8.401, 7.376, 19.091], [8.912, 8.847, 21.645], [5.669, 5.836, 18.353], [5.614, 6.677, 16.606], [7.818, 8.879, 20.067], [0.516, 0.83, 18.715], [8.134, 4.661, 18.557], [8.134, 0.062, 14.189], [8.462, 3.147, 17.481], [10.238, 0.099, 9.605], [2.33, 2.147, 14.883], [3.115, 8.729, 19.252], [2.146, 4.517, 16.275], [3.409, 4.277, 13.719], [4.456, 3.103, 20.194], [0.494, 4.718, 15.444], [9.224, 6.137, 11.756], [1.341, 5.932, 14.094], [3.181, 4.125, 22.168], [5.1, 10.387, 15.582], [9.974, 4.294, 11.406]]}, "run_times": ["melt and quench of 2 cells with the learned potential PET-MAD, 64 runs (180 atoms): 2,871 to 10,060 s each on 4 vCPUs (AMD EPYC, Intel Xeon).", "r²SCAN relaxation, 128 runs (180 atoms): 181 to 1,734 s each on 16 vCPUs (AMD EPYC, Intel Xeon).", "HSE06 single point, 4 runs (180 atoms): 1,315 to 2,470 s each on 16 vCPUs (Intel Xeon)."]}